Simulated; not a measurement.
{"formula": "EuPdGe", "space_group": "P2_1/c", "property": "relaxed structure and formation energy", "method": {"name": "r²SCAN", "program": "dft", "known_error": "On alloys and other crystals with few anions or none in our tests, it missed measured formation enthalpies by 0.05 eV per atom and volumes by 1.5% on average. Its competing phases and elements may have used one too. Put on one zero, their energies agreed within 0.13 meV per atom in nine of ten, but about one magnetic run in fifty ended in another state."}, "notes": ["A learned potential took the relaxation's first steps, and DFT finished it. No distortion of lower symmetry was looked for, except any that an order of spins or orbitals brings, so the crystal may be unstable against one.", "The hull is built from a list of measured and predicted phases of these elements, in the same method. Most of those were relaxed by a learned potential and then loosely by DFT, which in a few left the potential's cell as it was.", "In our tests the cohesive energies of 22 transition metals missed by 0.4 eV per atom on average, and a compound carries its elements' errors in proportion.", "The states at the Fermi level are averaged over about 0.1 eV.", "A real form can lie above another if it is made at high pressure or temperature. DFT can also misrank two forms, as r²SCAN puts rutile above anatase, and hcp Co above bcc.", "r²SCAN puts Eu's filled 4f levels too high, which narrows the gap of a compound of divalent Eu or closes it, and its volume can be 5% too small.", "r²SCAN can choose the wrong magnetic order in a metal."], "caution": "Some of these results are doubtful; see the notes after them.", "structure": {"cell": {"a": 6.149, "b": 6.016, "c": 7.985, "beta": 116.93}, "sites": [["Eu", "4e", 0.2021, 0.1373, 0.379], ["Pd", "4e", 0.393, 0.6014, 0.3137], ["Ge", "4e", 0.2315, 0.6393, 0.5491]], "relaxed_in": "r²SCAN", "before_relaxation": {"source": "a measured one from the Crystallography Open Database", "space_group": "P2_1/c", "cell": {"a": 6.181, "b": 6.136, "c": 7.937, "beta": 117.87}, "sites": [["Eu", "4e", 0.2044, 0.1348, 0.3868], ["Pd", "4e", 0.3881, 0.6016, 0.314], ["Ge", "4e", 0.2364, 0.6323, 0.554]]}}, "values": {"formation_energy_eV_per_atom": -0.836, "energy_above_hull_meV_per_atom": 26, "cohesive_energy_eV_per_atom": 4.22, "band_gap_eV": 0.0, "states_at_fermi_level_per_eV_per_atom": 0.5, "unenhanced_sommerfeld_coefficient_mJ_per_K2_per_mol_of_atoms": 1.19, "density_g_per_cm3": 8.35, "volume_Å3_per_atom": 21.94, "magnetic_order": "antiferromagnetic", "kind_of_order_is_decided_in_this_method": false, "net_moment_μB_per_formula_unit": 0.0, "dimensions_of_bonding": 3, "is_polar": false, "nearest_neighbours_Å": {"Pd–Ge": 2.45, "Eu–Pd": 3.03}, "neighbours": {"Eu": "6 Pd at 3.03 to 3.55 Å, 6 Ge at 3.19 to 3.53 Å and 3 Eu (1 at 3.67 and 2 at 3.85 Å)", "Pd": "3 Ge (1 at 2.45, 1 at 2.50 and 1 at 2.52 Å), 1 Pd at 2.92 Å and 6 Eu at 3.03 to 3.55 Å", "Ge": "3 Pd (1 at 2.45, 1 at 2.50 and 1 at 2.52 Å), 1 Ge at 3.08 Å and 5 Eu at 3.19 to 3.28 Å [1 more Eu at 3.53 Å]"}, "lowest_mixture_of_other_formulas": [{"formula": "Eu3Pd4Ge4", "space_group": "Immm", "share_of_atoms": 0.611, "formation_energy_eV_per_atom": -0.825, "structure_is_by_analogy": true}, {"formula": "Eu3Pd2Ge2", "space_group": "Pbcm", "share_of_atoms": 0.389, "formation_energy_eV_per_atom": -0.832, "structure_is_by_analogy": true}], "energy_above_that_mixture_meV_per_atom": -8}, "measured": ["Measured at an unlisted temperature: a = 6.181 Å, b = 6.136 Å, c = 7.937 Å and β = 117.87° (Zeitschrift für Naturforschung B 50, 1181, 1995; COD 7222707). The relaxed volume is 1.0% smaller. In the measured cell, the relaxed fractional coordinates put every atom within 0.06 Å of its measured place.", "The measured magnetic order is antiferromagnetic, by magnetic susceptibility, at low temperature (Rocquefelte et al., Journal of Solid State Chemistry, 2007).", "The measured Néel temperature is 8.5 ± 0.5 K, by magnetic susceptibility (Rocquefelte et al., Journal of Solid State Chemistry, 2007).", "A real order can be non-collinear, or repeat over a longer distance than any of the few arrangements that are calculated.", "Measured: volume 22.18 Å³/atom (diffraction)."], "notes_on_the_results": {"notes": ["The formation energy is relative to distorted bcc Eu (antiferromagnetic in r²SCAN), fcc Pd (ferromagnetic in r²SCAN, unlike the real metal; the moments lower it by about 10 meV per atom) and diamond Ge.", "The crystal lies 26 meV per atom above another structure of this formula, one built by analogy with a form of EuAuGe, in space group Imm2. That structure has a formation energy of −0.862 eV per atom and 20.9 Å³ per atom, and is listed with 6 atoms in its primitive cell. On its own mesh of k-points, that structure's gap is zero in r²SCAN.", "The relaxed crystal is itself among the listed phases, one from the Materials Project, and the Materials Project or the COD lists a sample in its space group.", "The magnetic order is undecided, since the lowest states are too close to rank with confidence."]}, "run_times": {"relaxation_and_ground_state": ["r²SCAN single point (12 atoms, 36 k-points, spin-polarised): 26 s on 4 vCPUs (AMD EPYC).", "r²SCAN single point, 18 runs (spin-polarised): from 17 s (12 atoms, 200 k-points, light settings) to 73 s (24 atoms, 196 k-points) on 16 vCPUs (AMD EPYC), summing to 11 min.", "r²SCAN relaxation (12 atoms, 160 k-points, spin-polarised, 6 steps): 54 s on 16 vCPUs (AMD EPYC).", "r²SCAN single point with band energies (24 atoms, 196 k-points, bands at 162 k-points, spin-polarised): 2.6 min on 16 vCPUs (AMD EPYC).", "Together these used 4.0 vCPU-hours."]}}